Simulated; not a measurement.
{"formula": "SnH2F2", "space_group": "P2_1", "property": "refractive index and optical absorption", "method": {"name": "r²SCAN+rVV10 by independent particles, moved to HSE06's gap, without excitons, local fields, phonons or spin–orbit coupling", "program": "dft", "known_error": "In our tests on 54 crystals with direct gaps over 1.2 eV, it missed the refractive index measured below the gap by 3% on average, while Abbe numbers were about a quarter too high, and absorption near the edge was often only half the measured."}, "notes": ["Local fields would lower the index and the absorption most for light polarised perpendicular to its layers. In our tests on four layered semiconductors, that index less the one within the layers was 0.2 to 0.6 too high, so a large birefringence may be half the real one, and a small one many times too small or of the wrong sign.", "The onsets rest on HSE06's gap, which is too narrow in such halides, and leave out excitons, which lower a real edge and so take back part of that error. In our tests on five, that gap lay from 1.5 eV under the measured edge of absorption to 0.3 above it.", "Coordinates of k are in the reciprocal axes of the conventional cell.", "The remaining notes are on the crystal's structure and ground state.", "The gap in r²SCAN+rVV10 is typically 20 to 30% too narrow, by our tests."], "caution": "Some of these results are doubtful; see the notes after them.", "structure": {"cell": {"a": 5.17, "b": 4.761, "c": 5.933, "beta": 103.29}, "sites": [["Sn", "2a", 0.1928, 0, 0.3297], ["H", "2a", 0.356, 0.519, 0.9984], ["H", "2a", 0.4775, 0.527, 0.0945], ["F", "2a", 0.1175, 0.1614, 0.6312], ["F", "2a", 0.4045, 0.6869, 0.5361]], "relaxed_in": "r²SCAN+rVV10", "starting_structure": "a calculated one from the Alexandria database"}, "values": {"refractive_index_at_long_wavelengths": 1.7, "electronic_permittivity": 2.88, "refractive_index_at_589_nm": 1.74, "refractive_index_at_589_nm_by_polarisation": {"at 11° from c": 1.7, "along b": 1.74, "at 24° from a": 1.77}, "birefringence_at_long_wavelengths": 0.066, "birefringence_at_589_nm": 0.074, "abbe_number": 24, "onset_of_direct_absorption_at_1_per_μm_eV": 5.14, "onset_above_band_gap_eV": 0.43, "onset_of_direct_absorption_at_10_per_μm_eV": 5.27, "direct_absorption_at_589_nm_per_μm": 0, "efficiency_of_an_ideal_solar_cell_0.5_μm_thick_by_direct_absorption_percent": 0.0}, "ground_state": {"method": "r²SCAN+rVV10", "program": "dft", "energy_above_hull_meV_per_atom": 22, "magnetic_order": "none"}, "notes_on_the_results": {"notes": ["Every transition is moved up by 0.66 eV, which makes the least direct gap 5.14 eV, as in HSE06. The band gap in HSE06 is 4.70 eV, and without phonons nothing is absorbed between the two.", "The transition across r²SCAN+rVV10's least direct gap, at a point near k = (0.33, 0, −0.33), is allowed: its Kane energy 2|p|²/m is 2.65 eV, as a mean over polarisations.", "Some polarisation reaches 1 per μm at 5.14 eV, and at 5.26 eV all of them do, a spread of 0.12 eV. The first polarisation lies at 50° from a and the last at 38° from c, 88° apart.", "Up to 12 eV, the mean ε₂, smoothed by 0.1 eV, has peaks of 5.1 at 5.9 eV and 2.9 at 7.3 eV.", "Spin–orbit coupling, which is left out, narrows the least direct gap by 0.08 eV, and may move the onsets by as much.", "The remaining notes are on the crystal's structure and ground state.", "The crystal's relaxation moved far from the starting structure."]}, "run_times": {"this_property": ["HSE06 single point with band energies (10 atoms, 36 k-points, bands at 6 k-points): 10 s on 16 vCPUs (Intel Xeon).", "r²SCAN+rVV10 single point with independent-particle optics (10 atoms, 120 k-points, 60-point k-mesh for the optics, 61 bands, k·p interpolation between the k-points): 48 s on 4 vCPUs (Intel Xeon).", "r²SCAN+rVV10 single point with independent-particle optics (10 atoms, 120 k-points, 1 k-point for the optics, 18 empty bands): 17 s on 4 vCPUs (Intel Xeon).", "Together these used 7.0 vCPU-minutes."]}}